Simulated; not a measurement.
{"formula": "Ni4IrPt3", "space_group": "C2/m", "property": "orbital make-up of the electronic states", "method": {"name": "r²SCAN, with Löwdin's projections of the states", "program": "our DFT code", "known_error": "In our tests on 61 crystals, our DFT code and VASP agreed within 0.05 eV on a centre and 1 point on a share nine times in ten, but another choice of orbitals often changes a share by 10 to 60% of itself, and typically moves a centre by 0.1 eV, or by 0.3 for an early metal's d and 0.7 for a metal's p."}, "notes": ["Our DFT code projects the states on free atoms' orbitals, made orthogonal by Löwdin's method, and our own script averages over energy, so counts and shares are approximate.", "A shell's centre is the mean energy of the middle 80% of its filled states, over all its element's atoms, and its marks are the means around their 10% and 90% points. Its count includes its share of the bonds, so a formally empty shell has one too.", "Energies are from the Fermi level, and states are counted down to −12 eV. A shell may have gaps between its marks, so its centre is a mean and needn't be a level. Weight in a distant band can pull a mark far out, and the centre too.", "Densities of states are of both spins, and are converged to about 5%, except beside narrow peaks and in dips. Those at the Fermi level are averaged over about 0.1 eV, so beside a steep edge they take in its tail.", "The rest of the states lies in shells that aren't named, such as most elements' outer s, or in no orbital, as between the atoms. Most metals' empty p shells aren't projected on, so their neighbours' counts and shares take in part of that weight.", "These states are calculated without spin–orbit coupling, which would split Ir 5d and Pt 5d.", "The remaining notes are on the crystal's structure and ground state.", "The magnetic orders were compared without spin–orbit coupling, which is strong on Ir, and can change which is lowest.", "r²SCAN can give a metal moments that are too large, or that the real one lacks, and can choose the wrong order."], "structure": {"cell": {"a": 8.112, "b": 3.809, "c": 7.627, "beta": 118.05}, "sites": [["Ni", "4i", 0.2506, 0, 0.8779], ["Ni", "4i", 0.25, 0, 0.3723], ["Ir", "2a", 0, 0, 0], ["Pt", "2c", 0, 0, 0.5], ["Pt", "4i", 0.4984, 0, 0.7523]], "relaxed_in": "r²SCAN", "starting_structure": "a calculated one from the Alexandria database"}, "values": {"filled_shells": {"Ni 3d": {"electrons_per_atom": 8.7, "centre_eV": -2.08, "lower_mark_eV": -4.4, "upper_mark_eV": -0.5}, "Ir 5d": {"electrons_per_atom": 8.0, "centre_eV": -3.2, "lower_mark_eV": -5.9, "upper_mark_eV": -0.5}, "Pt 5d": {"electrons_per_atom": 9.0, "centre_eV": -3.74, "lower_mark_eV": -6.0, "upper_mark_eV": -1.0}}, "states_at_the_fermi_level_per_eV_per_atom": 0.98, "mean_states_per_eV_per_atom_in_ranges_from_the_fermi_level": {"−1.5 to 0 eV": 1.68, "−0.3 to 0 eV": 1.27, "0 to 0.3 eV": 0.87, "0 to 1.5 eV": 0.68}, "shares_at_the_fermi_level_percent": {"Ni 3d": 61, "Pt 5d": 19, "Ir 5d": 11, "the rest": 10}, "states_at_the_fermi_level_per_eV_per_atom_of_its_element": {"Ni 3d": 1.2, "Ir 5d": 0.83, "Pt 5d": 0.49}}, "ground_state": {"method": "r²SCAN", "program": "our DFT code", "energy_above_hull_meV_per_atom": 33, "magnetic_order": "ferromagnetic"}, "notes_on_the_results": {"notes": ["Within 1.5 eV of the Fermi level the density of states, per eV and atom and averaged over about 0.1 eV, is highest (2.23) at −1.25 eV. Within 1.5 eV of the Fermi level it is lowest (0.26) at the upper end of that range."]}, "run_times": {"this_property": ["Our DFT code, r²SCAN single point with density of states (8 atoms, 11×11×11 k-mesh, 20×20×20 k-mesh for the density of states, spin-polarised): 4.6 min on 16 vCPUs (AMD EPYC)."]}}